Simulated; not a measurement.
{"formula": "KPdHfF7", "space_group": "Pnna", "property": "refractive index and optical absorption", "method": {"name": "r²SCAN by independent particles, moved to HSE06's gap, without excitons, local fields, phonons or spin–orbit coupling", "program": "dft", "known_error": "We have no test on magnets, and in our tests on 54 other crystals with direct gaps over 1.2 eV, it missed the refractive index measured below the gap by 3% on average."}, "notes": ["In a magnet one shift for all transitions is crude, and those within an ion's own shell, which colour many such crystals, are missing.", "The onsets share the error of HSE06's gap. In our one test on a magnet of a 4d or 5d metal HSE06's gap was about 2 eV wider than the measured one, and in 44 magnetic insulators of 3d metals it missed by 0.7 eV on average.", "The remaining notes are on the crystal's structure and ground state.", "r²SCAN can choose the wrong magnetic order, or give one to a crystal that really has none."], "caution": "The crystal's structure or ground state is in some doubt; see the notes after the results.", "values": {"refractive_index_at_long_wavelengths": 1.56, "electronic_permittivity": 2.44, "refractive_index_at_589_nm": 1.58, "refractive_index_at_589_nm_by_polarisation": {"along a": 1.62, "along b": 1.55, "along c": 1.56}, "birefringence_at_long_wavelengths": 0.059, "birefringence_at_589_nm": 0.069, "abbe_number": 44, "onset_of_direct_absorption_at_1_per_μm_eV": 4.1, "onset_above_band_gap_eV": 0.02, "onset_of_direct_absorption_at_10_per_μm_eV": 4.31, "direct_absorption_at_589_nm_per_μm": 0, "efficiency_of_an_ideal_solar_cell_0.5_μm_thick_by_direct_absorption_percent": 0.0}, "structure": {"cell": {"a": 11.438, "b": 7.937, "c": 6.317}, "sites": [["K", "4c", 0.25, 0, 0.2277], ["Pd", "4d", 0.598, 0.25, 0.25], ["Hf", "4d", 0.9064, 0.25, 0.25], ["F", "4d", 0.0806, 0.25, 0.25], ["F", "8e", 0.0472, 0.6731, 0.0523], ["F", "8e", 0.1063, 0.5121, 0.639], ["F", "8e", 0.2455, 0.7035, 0.9343]], "relaxed_in": "r²SCAN", "starting_structure": "a calculated one from the Materials Project"}, "ground_state": {"method": "r²SCAN", "program": "dft", "energy_above_hull_meV_per_atom": 16, "magnetic_order": "antiferromagnetic"}, "notes_on_the_results": {"notes": ["Every transition is moved up by 1.81 eV, which makes the least direct gap 4.09 eV, as in HSE06. That is also its band gap, to within 0.02 eV.", "The transition across r²SCAN's least direct gap is weak: its Kane energy 2|p|²/m is 0.02 eV, as a mean over polarisations (0.00 along a, 0.00 along b and 0.06 along c). Several states lie at each end, and the Kane energy is summed over those at one end. No transition at that point up to 3.0 eV higher has a mean Kane energy of 1 eV.", "Some polarisation reaches 1 per μm at 4.09 eV, and at 4.47 eV all of them do, a spread of 0.38 eV. By axis, it is first reached at 4.10 eV along a, 4.41 eV along b and 4.09 eV along c.", "Up to 11 eV, the mean ε₂, smoothed by 0.1 eV, has 7 peaks, of which the lowest in energy and the most prominent are 0.69 at 4.4 eV, 1.1 at 6.7 eV, 1.1 at 7.5 eV and 1.2 at 8.3 eV.", "The remaining notes are on the crystal's structure and ground state.", "Without a U, the gap in r²SCAN of a compound with moments on an open d shell can be several times too narrow."]}, "run_times": {"this_property": ["HSE06 single point with band energies (80 atoms, 4 k-points, bands at 1 k-point, spin-polarised): 97 s on 32 vCPUs (AMD EPYC).", "r²SCAN single point with independent-particle optics (80 atoms, 36 k-points, 18-point k-mesh for the optics, 730 bands, k·p interpolation between the k-points, spin-polarised): 7.5 min on 16 vCPUs (AMD EPYC).", "r²SCAN single point with independent-particle optics (80 atoms, 36 k-points, 1 k-point for the optics, 193 empty bands, spin-polarised): 10 min on 16 vCPUs (AMD EPYC).", "Together these used 5.6 vCPU-hours."]}}